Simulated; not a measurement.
{"formula": "C28H24N6", "space_group": "P-1", "property": "refractive index and optical absorption", "method": {"name": "r²SCAN+rVV10 by independent particles, moved to HSE06's gap, without excitons, local fields, phonons or spin–orbit coupling", "program": "dft", "known_error": "In our tests on three crystals of molecules or rare-gas atoms the refractive index was 6 to 9% too high, partly because their relaxed cells are denser than the measured ones."}, "notes": ["Local fields, which are strong in a molecule or a molecular ion, would lower the index most along its bonds, and can halve the birefringence.", "The onsets rest on HSE06's gap, which is too narrow in such crystals, and leave out excitons, which lower a real edge and so take back much of that error, or reverse it. In our two tests, that gap lay 0.3 and 0.4 eV above the measured edge of absorption.", "Coordinates of k are in the reciprocal axes of the conventional cell.", "The remaining notes are on the crystal's structure and ground state.", "In a crystal of molecules, the gap in r²SCAN+rVV10 was typically 35 to 45% narrower than by G₀W₀ in our tests."], "values": {"refractive_index_at_long_wavelengths": 1.85, "electronic_permittivity": 3.43, "refractive_index_at_589_nm": 1.92, "refractive_index_at_589_nm_by_polarisation": {"at 65° from c": 1.63, "at 33° from a": 1.9, "at 27° from b": 2.19}, "birefringence_at_long_wavelengths": 0.477, "birefringence_at_589_nm": 0.567, "abbe_number": 16, "onset_of_direct_absorption_at_1_per_μm_eV": 3.89, "onset_above_band_gap_eV": 0.01, "onset_of_direct_absorption_at_10_per_μm_eV": 3.95, "direct_absorption_at_589_nm_per_μm": 0, "efficiency_of_an_ideal_solar_cell_0.5_μm_thick_by_direct_absorption_percent": 0.1}, "structure": {"cell": {"a": 6.632, "b": 9.229, "c": 9.694, "alpha": 70.27, "beta": 70.25, "gamma": 89.17}, "sites": [["C", "2i", 0.005, 0.2413, 0.0649], ["C", "2i", 0.0434, 0.1533, 0.3156], ["C", "2i", 0.035, 0.7411, 0.7913], ["C", "2i", 0.1253, 0.1249, 0.0324], ["C", "2i", 0.1357, 0.6114, 0.7519], ["C", "2i", 0.1701, 0.3007, 0.6164], ["C", "2i", 0.1976, 0.0276, 0.146], ["C", "2i", 0.186, 0.4196, 0.6718], ["C", "2i", 0.3377, 0.2087, 0.6004], ["C", "2i", 0.3657, 0.4421, 0.7121], ["C", "2i", 0.4626, 0.6465, 0.3084], ["C", "2i", 0.465, 0.5807, 0.9743], ["C", "2i", 0.4805, 0.7641, 0.3644], ["C", "2i", 0.4811, 0.6429, 0.8032], ["H", "2i", -0.011, 0.8388, 0.5699], ["H", "2i", 0.0482, 0.6788, 0.0234], ["H", "2i", 0.0326, 0.2842, 0.5848], ["H", "2i", 0.1656, 0.1121, 0.9195], ["H", "2i", 0.2933, 0.9355, 0.1243], ["H", "2i", 0.3009, 0.5798, 0.052], ["H", "2i", 0.33, 0.1148, 0.5579], ["H", "2i", 0.3202, 0.6234, 0.2846], ["H", "2i", 0.3523, 0.8379, 0.3803], ["H", "2i", 0.358, 0.3668, 0.2722], ["H", "2i", 0.4325, 0.3371, 0.0121], ["H", "2i", 0.4571, 0.7654, 0.7682], ["N", "2i", 0.0462, 0.5276, 0.6965], ["N", "2i", 0.1563, 0.0401, 0.2861], ["N", "2i", 0.3275, 0.5639, 0.7665]], "relaxed_in": "r²SCAN+rVV10", "starting_structure": "a measured one from the Crystallography Open Database"}, "ground_state": {"method": "r²SCAN+rVV10", "program": "dft", "energy_above_hull_meV_per_atom": 180, "magnetic_order": "none"}, "notes_on_the_results": {"notes": ["Every transition is moved up by 0.72 eV, which makes the least direct gap 3.89 eV, as in HSE06. That is also its band gap, to within 0.02 eV.", "The transition across r²SCAN+rVV10's least direct gap, at the zone-boundary point k = (0, 0.5, 0.5), is allowed: its Kane energy 2|p|²/m is 1.05 eV, as a mean over polarisations. That is summed over the 2 transitions within about 0.03 eV of the lowest.", "Some polarisation reaches 1 per μm at 3.89 eV, and at 4.05 eV all of them do, a spread of 0.16 eV. The first polarisation lies at 19° from b and the last at 48° from c, 87° apart.", "Up to 11 eV, the mean ε₂, smoothed by 0.1 eV, has peaks of 4.6 at 4.3 eV, 5.5 at 6.1 eV, 1.3 at 7.4 eV and 1.5 at 8.7 eV.", "The remaining notes are on the crystal's structure and ground state.", "Its volume ends 6% smaller than in the measured structure from which it began. The calculation leaves out thermal and zero-point expansion."]}, "run_times": {"this_property": ["HSE06 single point with band energies (58 atoms, 12 k-points, bands at 7 k-points): 25 s on 16 vCPUs (AMD EPYC).", "r²SCAN+rVV10 single point with independent-particle optics (58 atoms, 45 k-points, 215 bands, k·p interpolation between the k-points): 61 s on 16 vCPUs (Intel Xeon).", "r²SCAN+rVV10 single point with independent-particle optics (58 atoms, 45 k-points, 1 k-point for the optics, 79 empty bands): 26 s on 16 vCPUs (AMD EPYC).", "Together these used 30 vCPU-minutes."]}}